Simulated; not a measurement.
{"step": "CH3OH* + F* → CH3O* + HF*", "face": "Ir(100)", "about": "Part of a network of reactions for the thermal atomic layer deposition of Ir on itself. The slab was cut from the crystal at rev-vdW-DF2's lattice (a = 3.859 Å), and is 7.7 Å thick, with its lowest 60% of atoms held. In rev-vdW-DF2 its surface energy is 22% above that of the lowest face that was tried, (111). In rev-vdW-DF2's tests of this slab with Cl, CO and an adatom, a finer k-mesh than the energies' moved an energy of adsorption by up to 0.009 eV (0.5%), a wider cell (where the site was the same) by 0.02 eV (0.9%), and more held layers by 0.06 eV (3.3%), where the percentages are of those energies' mean size. This face is as it was cut. A real clean Ir(100) takes on a denser, nearly hexagonal top layer, which many adsorbates undo, and which wasn't calculated.", "method": "Plane-wave PAW DFT in our DFT code. rev-vdW-DF2 made the structures and vibrations, from starts that learned potentials proposed, and r²SCAN+rVV10, optB88-vdW and RPBE are single points on those structures. optB88-vdW is close kin to rev-vdW-DF2, so their agreement shows little, and RPBE has no dispersion, so it binds large fragments too weakly. A star marks what is adsorbed. Each fragment is alone in its cell on a clean face, where a film that grows is crowded and rough. Energies are electronic, with no zero-point energy unless they say so. The slab is Ir80, with its lowest 48 atoms held, in a cell of 1.19 nm² by 25 Å, with a dipole correction. Its k-mesh is 2×2 shifted for structures and 3×3 shifted for energies, which are extrapolated from a Gaussian smearing of 0.2 eV. Each energy had a search for lower electronic states. rev-vdW-DF2's also tested for a magnet, and the other methods have spin only where it found one. Wavenumbers are with the slab held still, so by the reduced mass the stretch of a bond to one of its atoms is too low, by up to about half where that atom is much the lighter. Reactants and products are each at their lowest found, and apart, from runs that aren't among those timed here. Atoms count as bonded within 1.22 times the sum of their covalent radii plus 0.1 Å, and hollows of different stacking aren't told apart.", "search": "The learned potential PET-MAD began 18 scans and 40 guesses with the bonds half made, and refined the lowest, which it also tried at 24 other places. Another learned potential climbed from 32 copies of the lowest tops. DFT tried 2 of the lowest paths, and a lower one may exist. Moves between sites and conformers are taken to be faster than the step. One calculator jumped between all these structures, which is the likely cause of any warning on its trajectory's energy.", "known_errors": ["Against 15 barriers of small molecules on Ru, Rh, Ir and NiAl, derived from measurements (three are those of functionals that match molecular beams, one of them RPBE), the mean absolute error was 0.41 eV (46% of the mean size) in rev-vdW-DF2, 0.50 (55%) in r²SCAN+rVV10, 0.35 (39%) in optB88-vdW and 0.16 (18%) in RPBE. On average rev-vdW-DF2 put the 7 from the gas 0.56 eV (77%) too low, the 5 splittings on the surface 0.29 eV (31%) too low and the 3 recombinations 0.28 eV (22%) too high. In rev-vdW-DF2, 29 differences between them of over 0.2 eV (0.87 on average) were 58% off, and 86% had the right sign. So rev-vdW-DF2 missed our pass mark (0.2 eV and 25%, with differences under 50% off and 85% right in sign). RPBE met it. Trends between faces are barely tested. No measured case had a halogen, a precursor or a large ligand, or was on Mo or a silicide.", "A random 162 steps were searched again on PET-MAD alone, about three times as hard and from another seed. In rev-vdW-DF2 its top was over 0.1 eV lower (about 14% of a typical barrier) in 24, and that much higher in 11. Only 10 of the lower ones were converged saddles that lead to the products, and those were at most 0.5 eV lower.", "As a test of the program alone, VASP made r²SCAN+rVV10 single points on the same structures for 1099 steps of smaller fragments without spin. Its barriers differed from our DFT code's by a mean 0.004 eV (0.6% of their mean size), and by at most 0.03."], "outcome": "The top is a saddle that was converged on DFT's forces, with a negative curvature along its mode. DFT relaxations from its two sides gave the structures before and after it. Those could stop at 0.05 eV/Å, so either may be a shelf and no true minimum.", "top_above_the_reactants_eV": {"rev-vdW-DF2": -0.08, "r²SCAN+rVV10": 0.05, "optB88-vdW": -0.06, "RPBE": -0.14, "range": "0.19 eV, of values near zero (0.13 eV without RPBE)"}, "reaction_energy_eV": {"rev-vdW-DF2": -0.01, "r²SCAN+rVV10": 0.11, "optB88-vdW": 0.02, "RPBE": -0.11, "range": "0.22 eV, of values near zero (0.12 eV without RPBE)", "signs": "differ, but only by RPBE's"}, "rates": {"about": "By transition-state theory, at kT/h over the highest in free energy of the top and the two sides, with no tunnelling, diffusion or count of equivalent paths. Where two fragments meet, a constant is per site, and is to be multiplied by both coverages. The adsorbate's atoms vibrate harmonically on a rigid slab, with imaginary modes and those under 50 cm⁻¹ raised to that, which understates the entropy of what is loosely bound.", "°C": [200, 300, 400], "forward": "In every method its free energy only falls, so it's at the theory's ceiling of kT/h, about 1e13 per s.", "backward": {"rev-vdW-DF2_zero_point_change_to_the_top_eV": 0.01, "rev-vdW-DF2_prefactor_over_the_top_at_300_°C_per_s": "7.5e+11", "log10_rate_constant_per_s": {"rev-vdW-DF2": [10.4, 10.6, 10.7], "r²SCAN+rVV10": [11.6, 11.6, 11.6], "optB88-vdW": [10.6, 10.8, 10.9], "RPBE": [9.3, 9.7, 9.9], "range": [2.3, 1.9, 1.7], "range_without_RPBE": [1.2, 1.0, 0.9]}}}, "in_rev-vdW-DF2": {"apart": {"CH3OH*": "O to 1 Ir", "F*": "F to 2 Ir", "CH3O*": "O to 2 Ir", "HF*": "no bond to the slab"}, "along_the_path": {"before": {"eV_against_the_top_on_the_structures_mesh": -0.2, "parting_O5–H6_Å": 1.08, "forming_H6–F7_Å": 1.33, "bonded": "O to 2 Ir; F to 1 Ir"}, "top": {"eV_against_the_top_on_the_structures_mesh": 0.0, "parting_O5–H6_Å": 2.36, "forming_H6–F7_Å": 0.95, "bonded": "O to 2 Ir"}, "after": {"eV_against_the_top_on_the_structures_mesh": 0.0, "parting_O5–H6_Å": 2.73, "forming_H6–F7_Å": 0.95, "bonded": "O to 2 Ir"}}, "at_the_top": {"bonds_to_the_slab_Å": {"O5–Ir(s)": [2.08, 2.08]}, "own_bonds_Å": {"C1–H2": 1.1, "C1–H3": 1.11, "C1–H4": 1.1, "C1–O5": 1.44, "H6–F7": 0.95}, "bader_charge_e": -0.43, "bader_charges_e": {"C1": 0.45, "H2": 0.05, "H3": 0.03, "H4": 0.05, "O5": -0.95, "H6": 0.66, "F7": -0.72}, "work_function_eV": {"clean": 5.81, "with_it": 5.84}, "d_band_centre_of_the_bonded_atoms_when_clean_eV": -2.02, "largest_move_of_a_slab_atom_Å": 0.11, "wavenumbers_cm-1": "191i 27 61 91 112 137 165 257 268 371 385 956 1100 1129 1392 1404 1411 2862 2985 3030 3641", "structure_Å": "C1 0.00 0.00 2.74; H2 0.90 0.22 3.32; H3 0.00 -1.06 2.43; H4 -0.90 0.23 3.32; O5 0.00 0.86 1.58; H6 -0.03 3.07 2.41; F7 -0.05 3.22 3.34; Ir(s) -1.43 0.74 0.08; Ir(s) 1.44 0.74 0.08"}}, "notes": ["In rev-vdW-DF2, r²SCAN+rVV10, optB88-vdW, RPBE the top lies below the reactants or the products, so the barrier is only the rise to the higher of those."], "notes_on_the_results": {"doubts": ["The minimum just before the top, with the reactants side by side, lies 0.28 eV below them apart, so the barrier from there is that much higher."]}, "run_times": ["a search for a fragment's poses with the learned potential PET-MAD (86 atoms): 220 s on 16 vCPUs (AMD EPYC).", "a search for a step's saddles with the learned potential PET-MAD (87 atoms): 1,885 s on 16 vCPUs (AMD EPYC).", "rev-vdW-DF2 search for a saddle and its ends in our DFT code, with the learned potential PET-MAD choosing the steps, 2 runs (87 atoms): 1,505 to 2,215 s each on 16 vCPUs (AMD EPYC, Intel Xeon).", "rev-vdW-DF2 relaxation of a slab in our DFT code (80 atoms): 58 s on 16 vCPUs (Intel Xeon).", "rev-vdW-DF2 single point on a slab in our DFT code, with a search for lower electronic states, 3 runs (80 to 87 atoms): 29 to 641 s each on 16 vCPUs (AMD EPYC).", "r²SCAN+rVV10 single point on a slab in our DFT code, with a search for lower electronic states, 2 runs (80 to 87 atoms): 193 to 294 s each on 16 vCPUs (AMD EPYC, Intel Xeon).", "optB88-vdW single point on a slab in our DFT code, with a search for lower electronic states, 2 runs (80 to 87 atoms): 49 to 73 s each on 16 vCPUs (AMD EPYC).", "RPBE single point on a slab in our DFT code, with a search for lower electronic states, 2 runs (80 to 87 atoms): 56 to 72 s each on 16 vCPUs (AMD EPYC, Intel Xeon).", "searches for saddles and their ends with a learned potential, and not DFT (87 atoms): 13 s on one shared H100.", "rev-vdW-DF2 force constants of an adsorbate by finite differences in our DFT code, 2 runs (87 atoms): 511 to 518 s each on 16 vCPUs (AMD EPYC)."]}